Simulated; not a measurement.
{"formula": "Sr2VF6", "space_group": "P2_1/c", "property": "Bader charges", "method": {"name": "r²SCAN+U (U = 1 eV on V), with Bader's analysis of the density", "program": "our DFT code", "known_error": "In our tests on over 100 crystals, our DFT code's and VASP's mean charges of an element differed by 0.01 e in the median, and by about 0.3 e at most, in perchlorates, where our DFT code's match a calculation with all the electrons."}, "notes": ["A Bader charge is not an oxidation state: in a salt it's usually smaller, and in an alloy it also counts how the atoms share the space.", "Our own script averages the atoms' charges, and gives any maximum of the density on a bond between two like atoms of a non-metal or metalloid to those atoms.", "The remaining notes are on the crystal's structure and ground state.", "In our tests on five chlorides and bromides, the gap in r²SCAN with a U was up to 1.5 eV too narrow. We have tested no fluoride, whose gap may be several eV too narrow.", "r²SCAN+U can choose the wrong magnetic order, or give one to a crystal that really has none."], "caution": "The crystal's structure or ground state is in some doubt; see the notes after the results.", "values": {"mean_charges_e": {"Sr": 1.72, "V": 1.57, "F": -0.84}, "mean_basin_volumes_Å3": {"Sr": 16.5, "V": 9.7, "F": 15.4}}, "structure": {"cell": {"a": 5.403, "b": 6.552, "c": 9.049, "beta": 122.24}, "sites": [["Sr", "4e", 0.2809, 0.1026, 0.7406], ["V", "2a", 0, 0, 0], ["F", "4e", 0.1264, 0.0501, 0.2533], ["F", "4e", 0.1995, 0.7137, 0.0645], ["F", "4e", 0.372, 0.1514, 0.0532]], "relaxed_in": "r²SCAN+U (U = 1 eV on V)", "starting_structure": "a calculated one from the Alexandria database"}, "ground_state": {"method": "r²SCAN+U", "program": "our DFT code", "energy_above_hull_meV_per_atom": 67, "magnetic_order": "ferromagnetic", "kind_of_order_is_decided_in_this_method": false}, "notes_on_the_results": {"notes": ["The remaining notes are on the crystal's structure and ground state.", "The magnetic order is undecided, since the lowest states are too close to rank with confidence.", "The gap depends on the order: in r²SCAN+U and on the same k-points, another state, with opposed spins and no net moment, has a gap that is 0.10 eV wider."]}, "run_times": {"this_property": ["Our DFT code, r²SCAN+U single point with Bader charges (18 atoms, 144 k-points, spin-polarised): 32 s on 16 vCPUs (AMD EPYC)."]}}